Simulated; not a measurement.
{"formula": "Mg3Co2Ga7", "space_group": "C2/c", "property": "phonon-limited electrical resistivity", "method": {"name": "Harmonic phonons and their coupling to the electrons by linear response in PBEsol, without spin–orbit coupling, and then the Boltzmann equation, whose result our own script scales to the converged plasma energy", "program": "dft", "known_error": "In our tests on 16 compounds, which were without spin–orbit coupling, it gave 0.45 to 1.6 times the measured resistivities, and typically 0.75 times."}, "notes": ["The mesh of phonons stands for a supercell 12 Å wide. The electrons' smearing of 0.4 eV, with which the phonons were calculated, can hide a weak charge-density wave. For the sums over the Fermi surface, the phonons and their coupling were interpolated onto a much denser mesh.", "The resistivity that is given without an axis is the inverse of the conductivity's mean over directions, the mean free path is a mean too, and the plasma energy a root mean square.", "In our tests on 19 superconductors, which were without spin–orbit coupling, λ in PBEsol missed the value inferred from experiment by a factor of 1.4 on average.", "It's in PBEsol since the DFT code's linear response in r²SCAN, as we've set it up, could have outlasted the time that we give a run."], "caution": "Some of these results are doubtful; see the notes after them.", "values": {"resistivity_300K_microohm_cm": 39, "principal_resistivity_300K_microohm_cm": [27, 38, 79], "directions_of_principal_resistivity": ["along a", "along b", "at 4° to c"], "resistivity_rise_300K_percent_per_K": 0.36, "resistivity_77K_microohm_cm": 6.3, "resistivity_of_8nm_wire_along_best_of_three_axes_300K_microohm_cm": 41, "current_weighted_mean_free_path_300K_nm": 5.7, "drude_lifetime_300K_fs": 12, "electronic_thermal_conductivity_by_wiedemann_franz_300K_W_per_m_K": 19, "plasma_energy_eV": 3.2, "principal_plasma_energy_eV": [2.3, 3.3, 3.9], "directions_of_principal_plasma_energy": ["at 5° to c", "along b", "at 1° to a"], "root_mean_square_fermi_speed_1e6_m_per_s": 0.41, "states_of_both_spins_at_fermi_level_per_eV_per_atom": 0.38, "electron_phonon_coupling_lambda": 0.35, "transport_electron_phonon_coupling": 0.35, "phonon_energy_below_which_half_of_the_transport_coupling_lies_meV": 16, "phonon_energy_below_which_half_of_the_resistivity_at_77K_lies_meV": 14}, "structure": {"cell": {"a": 8.99, "b": 9.373, "c": 9.265, "beta": 93.75}, "sites": [["Mg", "4e", 0, 0.1481, 0.25], ["Mg", "8f", 0.1928, 0.4455, 0.3043], ["Co", "8f", 0.242, 0.2741, 0.8554], ["Ga", "4e", 0, 0.7679, 0.25], ["Ga", "8f", 0.0655, 0.3709, 0.0178], ["Ga", "8f", 0.1236, 0.0679, 0.9729], ["Ga", "8f", 0.2222, 0.3334, 0.6018]], "relaxed_in": "r²SCAN", "starting_structure": "a calculated one from the Materials Project"}, "ground_state": {"method": "r²SCAN", "program": "dft", "energy_above_hull_meV_per_atom": 0, "magnetic_order": "none"}, "notes_on_the_results": {"notes": ["The values aren't for the structure given, but for the one to which it relaxes again in PBEsol, where its volume is 0.8% smaller.", "In μΩ cm, the resistivity is 1207 times the transport coupling, λ_tr, over the square of the plasma energy in eV, times 0.96 for how fully 300 K excites the phonons, and times 1.00 for the rest: the current favours the states that scatter least, and the bands change within kT of the Fermi level. The rise with temperature and the value at 77 K are by Ziman's formula, which at 77 K lay 10 to 80% above the full Boltzmann equation in our tests.", "The wire is a square one along a, the best of three directions at right angles, whose walls scatter every electron diffusely. Wires in other directions may differ: in our two tests on cubic metals, they gave up to 7% more in NiAl, and about twice as much in ReO₃.", "The mean free path isn't scaled to the converged plasma energy, and its convergence with the mesh for the Fermi surface wasn't checked. With an eighth of the points on the mesh for the Fermi surface, the resistivity comes out within 1%, and the wire's differs by under 1%. The full mesh's density of states is within 3% of the converged one. The phonons' own mesh wasn't refined. At q = (0, 0, 0.5), q = (0, 1, 0.5) and q = (0.5, 0.5, 0) in the reciprocal axes of the cell that is given, where a distortion would double the primitive cell, the phonons are merely interpolated, so an instability there could be missed."]}, "run_times": {"this_property": ["PBEsol single point (24 atoms, 30 k-points): 20 s on 4 vCPUs (Intel Xeon).", "PBEsol single point (24 atoms, 256 k-points): 27 s on 16 vCPUs (AMD EPYC).", "PBEsol relaxation (24 atoms, 100 k-points, 6 steps): 21 s on 16 vCPUs (AMD EPYC).", "PBEsol DFPT electron–phonon coupling with its ground state, Boltzmann resistivity and Eliashberg equations (24 atoms, 108 k-points, 4-point q-mesh, 2,048-point fine k- and q-mesh): 2.6 h on 60 vCPUs (Intel Xeon).", "Together these used 155 vCPU-hours."]}}